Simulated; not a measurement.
{"formula": "Pd5AgSb", "space_group": "P4/mmm", "property": "Bader charges", "method": {"name": "r²SCAN, with Bader's analysis of the density", "program": "our DFT code", "known_error": "In our tests on over 100 crystals, our DFT code's and VASP's mean charges of an element differed by 0.01 e in the median, and by about 0.3 e at most, in perchlorates, where our DFT code's match a calculation with all the electrons."}, "notes": ["Sites are numbered by element in the order of the structure's list, and are given only where an element's atoms differ by 0.05 e or more.", "A Bader charge is not an oxidation state: in a salt it's usually smaller, and in an alloy it also counts how the atoms share the space.", "Our own script averages the atoms' charges, and gives any maximum of the density on a bond between two like atoms of a non-metal or metalloid to those atoms.", "Electrons between the atoms, as in an electride, count as an atom's unless the density has a maximum there.", "The values leave out spin–orbit coupling."], "values": {"mean_charges_e": {"Pd": -0.18, "Ag": 0.15, "Sb": 0.73}, "charges_of_unlike_sites_e": {"Pd1": -0.13, "Pd2": -0.19}, "mean_basin_volumes_Å3": {"Pd": 17.2, "Ag": 15.5, "Sb": 17.6}}, "structure": {"cell": {"a": 4.028, "c": 7.342}, "sites": [["Pd", "1a", 0, 0, 0], ["Pd", "4i", 0, 0.5, 0.2697], ["Ag", "1c", 0.5, 0.5, 0], ["Sb", "1b", 0, 0, 0.5]], "relaxed_in": "r²SCAN", "starting_structure": "a calculated one from the Alexandria database"}, "ground_state": {"method": "r²SCAN", "program": "our DFT code", "energy_above_hull_meV_per_atom": 45, "magnetic_order": "none"}, "run_times": {"this_property": ["Our DFT code, r²SCAN single point with Bader charges (7 atoms, 720 k-points): 17 s on 4 vCPUs (AMD EPYC)."]}}